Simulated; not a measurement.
{"series": "Ions by the loss of O from MO2H, in the gas", "what_changes": "the central atom, M", "about": "These values are gathered from the members' own records, and the series may have further members that aren't given here. A pair of members is compared in the methods that have both. The methods disagree on it if two put it in opposite orders, each by more than any stated margin, and it's otherwise too close to tell if one is within that margin. Signs are counted likewise. A percentage is null where the mean size is within the margin. Agreement between methods doesn't show that they're right.", "quantities": [{"quantity": "the threshold at 0 K of dissociative attachment, with the electron on what is lost, in eV", "methods_and_checks": ["A threshold is the least energy that an electron has to bring for the parts at rest, with no barrier or resonance calculated, and a negative one means that the step gives out energy. Single points in PySCF, in a triple-zeta basis with diffuse functions (quadruple zeta for CCSD(T)), on ωB97X-D3(BJ) structures, with a shared spin–orbit shift and, unless the value is vertical, zero-point energy. A member may never have been made. Each ion has the lowest form that any start reached. Other isomers weren't searched for, and may lie lower. Thresholds of attachment aren't checked against measurements."], "members": [{"member": "e⁻ + TaO2H → Ta(O)H + O⁻", "note": "The singlet of Ta(O)H lies too close to its triplet to be sure of its spin.", "ωB97M-V": 5.68, "PBE0-D3(BJ)": 5.66, "r²SCAN-D4": 5.81, "B2GP-PLYP-D3(BJ)": 6.02, "CCSD(T)": 5.92}, {"member": "e⁻ + MoO2H → Mo(O)H + O⁻", "note": "ωB97M-V is 0.37 eV from CCSD(T) for this value, so the main value is unsure. CCSD(T) is unsure, since its triples move it by 0.60 eV for this value.", "ωB97M-V": 4.81, "PBE0-D3(BJ)": 4.88, "r²SCAN-D4": 5.19, "B2GP-PLYP-D3(BJ)": 5.36, "CCSD(T)": 5.18}, {"member": "e⁻ + WO2H → W(O)H + O⁻", "ωB97M-V": 5.75, "PBE0-D3(BJ)": 5.8, "r²SCAN-D4": 6.08, "B2GP-PLYP-D3(BJ)": 6.2, "CCSD(T)": 5.98}, {"member": "e⁻ + ReO2H → Re(O)H + O⁻", "note": "The methods disagree on the spin of Re(O)H: the quintet is lower in PBE0-D3(BJ) and r²SCAN-D4, by up to 0.09 eV. The relaxed Re(O)H is taken as the triplet in every method. The singlet of ReO2H lies too close to its triplet to be sure of its spin.", "ωB97M-V": 5.15, "PBE0-D3(BJ)": 5.36, "r²SCAN-D4": 5.59, "B2GP-PLYP-D3(BJ)": 5.53, "CCSD(T)": 5.37}, {"member": "e⁻ + RuO2H → Ru(O)H + O⁻", "note": "ωB97M-V is 0.62 eV from CCSD(T) for this value, so the main value is unsure. CCSD(T) is unsure, since its triples move it by 0.83 eV for this value.", "ωB97M-V": 3.4, "PBE0-D3(BJ)": 3.53, "r²SCAN-D4": 3.92, "B2GP-PLYP-D3(BJ)": 4.16, "CCSD(T)": 4.02}, {"member": "e⁻ + IrO2H → Ir(O)H + O⁻", "note": "ωB97M-V is 0.53 eV from CCSD(T) for this value, so the main value is unsure. CCSD(T) is unsure, since its triples move it by 0.69 eV for this value.", "ωB97M-V": 4.19, "PBE0-D3(BJ)": 4.33, "r²SCAN-D4": 4.64, "B2GP-PLYP-D3(BJ)": 4.88, "CCSD(T)": 4.73}, {"member": "e⁻ + PO2H → P(O)H + O⁻", "ωB97M-V": 4.25, "PBE0-D3(BJ)": 4.4, "r²SCAN-D4": 4.51, "B2GP-PLYP-D3(BJ)": 4.39, "CCSD(T)": 4.36}, {"member": "e⁻ + AsO2H → As(O)H + O⁻", "ωB97M-V": 1.99, "PBE0-D3(BJ)": 2.18, "r²SCAN-D4": 2.28, "B2GP-PLYP-D3(BJ)": 2.21, "CCSD(T)": 2.27}, {"member": "e⁻ + HSO2 → S(O)H + O⁻", "ωB97M-V": 2.26, "PBE0-D3(BJ)": 2.44, "r²SCAN-D4": 2.53, "B2GP-PLYP-D3(BJ)": 2.37, "CCSD(T)": 2.35}], "agreement": {"margin": 0.05, "all methods": {"on_each_member's_sign": {"agree": 9, "disagree": 0}, "on_each_pair's_order": {"agree": 35, "disagree": 1}}, "PBE0-D3(BJ) against ωB97M-V": {"on_each_member's_sign": {"agree": 9, "disagree": 0}, "on_each_pair's_order": {"agree": 36, "disagree": 0}, "mean_difference": 0.122, "mean_absolute_difference_as_percent_of_the_mean_size": 3.0, "mean_absolute_difference_in_changes_between_members_as_percent_of_their_mean_size": 5.4}, "r²SCAN-D4 against ωB97M-V": {"on_each_member's_sign": {"agree": 9, "disagree": 0}, "on_each_pair's_order": {"agree": 35, "disagree": 1}, "mean_difference": 0.341, "mean_absolute_difference_as_percent_of_the_mean_size": 8.2, "mean_absolute_difference_in_changes_between_members_as_percent_of_their_mean_size": 8.7}, "B2GP-PLYP-D3(BJ) against ωB97M-V": {"on_each_member's_sign": {"agree": 9, "disagree": 0}, "on_each_pair's_order": {"agree": 35, "disagree": 1}, "mean_difference": 0.404, "mean_absolute_difference_as_percent_of_the_mean_size": 9.7, "mean_absolute_difference_in_changes_between_members_as_percent_of_their_mean_size": 17.1}, "CCSD(T) against ωB97M-V": {"on_each_member's_sign": {"agree": 9, "disagree": 0}, "on_each_pair's_order": {"agree": 35, "disagree": 1}, "mean_difference": 0.3, "mean_absolute_difference_as_percent_of_the_mean_size": 7.2, "mean_absolute_difference_in_changes_between_members_as_percent_of_their_mean_size": 12.8}}}, {"quantity": "the threshold at 0 K of dissociative ionisation, in eV", "methods_and_checks": ["A threshold is the least energy that an electron has to bring for the parts at rest, with no barrier or resonance calculated, and a negative one means that the step gives out energy. Single points in PySCF, in a triple-zeta basis with diffuse functions (quadruple zeta for CCSD(T)), on ωB97X-D3(BJ) structures, with a shared spin–orbit shift and, unless the value is vertical, zero-point energy. A member may never have been made. Each ion has the lowest form that any start reached. Other isomers weren't searched for, and may lie lower. The check that follows covers only the members that are marked as within it. On 16 measured thresholds of dissociative ionisation (of halomethanes, three hydrides and three carbonyls), ωB97M-V is off by a mean of 0.25 eV (2.1%), which passes the limit of 3% that was set beforehand, as do its trends."], "members": [{"member": "e⁻ + TaO2H → Ta(O)H⁺ + O + 2 e⁻", "note": "The quartet of Ta(O)H⁺ lies too close to its doublet to be sure of its spin.", "ωB97M-V": 14.88, "PBE0-D3(BJ)": 14.85, "r²SCAN-D4": 15.14, "B2GP-PLYP-D3(BJ)": 15.01, "CCSD(T)": 14.96}, {"member": "e⁻ + MoO2H → Mo(O)H⁺ + O + 2 e⁻", "note": "CCSD(T) is unsure, since its triples move it by 0.70 eV for this value.", "ωB97M-V": 14.14, "PBE0-D3(BJ)": 14.2, "r²SCAN-D4": 14.69, "B2GP-PLYP-D3(BJ)": 14.51, "CCSD(T)": 14.4}, {"member": "e⁻ + WO2H → W(O)H⁺ + O + 2 e⁻", "ωB97M-V": 15.15, "PBE0-D3(BJ)": 15.1, "r²SCAN-D4": 15.5, "B2GP-PLYP-D3(BJ)": 15.32, "CCSD(T)": 15.19}, {"member": "e⁻ + ReO2H → Re(O)H⁺ + O + 2 e⁻", "note": "The methods disagree on the spin of Re(O)H⁺: the quartet is lower in PBE0-D3(BJ) and r²SCAN-D4, by up to 0.06 eV. The relaxed Re(O)H⁺ is taken as the doublet in every method. The singlet of ReO2H lies too close to its triplet to be sure of its spin.", "ωB97M-V": 15.21, "PBE0-D3(BJ)": 15.31, "r²SCAN-D4": 15.71, "B2GP-PLYP-D3(BJ)": 15.32, "CCSD(T)": 15.25}, {"member": "e⁻ + RuO2H → Ru(O)H⁺ + O + 2 e⁻", "note": "ωB97M-V is 0.54 eV from CCSD(T) for this value, so the main value is unsure. CCSD(T) is unsure, since its triples move it by 0.92 eV for this value. Its own record has more doubts.", "ωB97M-V": 13.9, "PBE0-D3(BJ)": 14.07, "r²SCAN-D4": 14.66, "B2GP-PLYP-D3(BJ)": 14.54, "CCSD(T)": 14.44}, {"member": "e⁻ + IrO2H → Ir(O)H⁺ + O + 2 e⁻", "note": "ωB97M-V is 0.49 eV from CCSD(T) for this value, so the main value is unsure. CCSD(T) is unsure, since its triples move it by 1.04 eV for this value.", "ωB97M-V": 15.01, "PBE0-D3(BJ)": 15.0, "r²SCAN-D4": 15.47, "B2GP-PLYP-D3(BJ)": 15.73, "CCSD(T)": 15.5}, {"member": "e⁻ + PO2H → P(O)H⁺ + O + 2 e⁻", "ωB97M-V": 16.02, "PBE0-D3(BJ)": 15.98, "r²SCAN-D4": 16.1, "B2GP-PLYP-D3(BJ)": 16.08, "CCSD(T)": 16.1}, {"member": "e⁻ + AsO2H → As(O)H⁺ (rearranged) + O + 2 e⁻", "note": "As(O)H⁺ has 1 stretched or broken As–H bond (2.35 Å) and 1 new O–H contact at a bonding distance (0.98 Å). So this value isn't comparable with an intact ion's. ωB97M-V is 0.45 eV from CCSD(T) for this value, so the main value is unsure.", "ωB97M-V": 11.49, "PBE0-D3(BJ)": 11.65, "r²SCAN-D4": 12.02, "B2GP-PLYP-D3(BJ)": 11.77, "CCSD(T)": 11.95}, {"member": "e⁻ + HSO2 → S(O)H⁺ + O + 2 e⁻", "ωB97M-V": 13.71, "PBE0-D3(BJ)": 14.03, "r²SCAN-D4": 14.27, "B2GP-PLYP-D3(BJ)": 13.73, "CCSD(T)": 13.64}], "agreement": {"margin": 0.05, "all methods": {"on_each_member's_sign": {"agree": 9, "disagree": 0}, "on_each_pair's_order": {"agree": 31, "disagree": 2, "too_close_to_tell": 3}}, "PBE0-D3(BJ) against ωB97M-V": {"on_each_member's_sign": {"agree": 9, "disagree": 0}, "on_each_pair's_order": {"agree": 35, "disagree": 0, "too_close_to_tell": 1}, "mean_difference": 0.0756, "mean_absolute_difference_as_percent_of_the_mean_size": 0.7, "mean_absolute_difference_in_changes_between_members_as_percent_of_their_mean_size": 10.0}, "r²SCAN-D4 against ωB97M-V": {"on_each_member's_sign": {"agree": 9, "disagree": 0}, "on_each_pair's_order": {"agree": 34, "disagree": 0, "too_close_to_tell": 2}, "mean_difference": 0.45, "mean_absolute_difference_as_percent_of_the_mean_size": 3.1, "mean_absolute_difference_in_changes_between_members_as_percent_of_their_mean_size": 15.7}, "B2GP-PLYP-D3(BJ) against ωB97M-V": {"on_each_member's_sign": {"agree": 9, "disagree": 0}, "on_each_pair's_order": {"agree": 32, "disagree": 2, "too_close_to_tell": 2}, "mean_difference": 0.278, "mean_absolute_difference_as_percent_of_the_mean_size": 1.9, "mean_absolute_difference_in_changes_between_members_as_percent_of_their_mean_size": 20.0}, "CCSD(T) against ωB97M-V": {"on_each_member's_sign": {"agree": 9, "disagree": 0}, "on_each_pair's_order": {"agree": 33, "disagree": 2, "too_close_to_tell": 1}, "mean_difference": 0.213, "mean_absolute_difference_as_percent_of_the_mean_size": 1.6, "mean_absolute_difference_in_changes_between_members_as_percent_of_their_mean_size": 18.5}}}, {"quantity": "the threshold at 0 K of dissociative attachment, with the electron on what remains, in eV", "methods_and_checks": ["A threshold is the least energy that an electron has to bring for the parts at rest, with no barrier or resonance calculated, and a negative one means that the step gives out energy. Single points in PySCF, in a triple-zeta basis with diffuse functions (quadruple zeta for CCSD(T)), on ωB97X-D3(BJ) structures, with a shared spin–orbit shift and, unless the value is vertical, zero-point energy. A member may never have been made. Each ion has the lowest form that any start reached. Other isomers weren't searched for, and may lie lower. Thresholds of attachment aren't checked against measurements."], "members": [{"member": "e⁻ + TaO2H → Ta(O)H⁻ + O", "note": "In the reference determinant of CCSD(T), Ta(O)H⁻ is a mixture of spins (⟨S²⟩ is 1.00, against 0.75 for a pure doublet), which makes CCSD(T) and B2GP-PLYP-D3(BJ) less sure.", "ωB97M-V": 5.78, "PBE0-D3(BJ)": 5.8, "r²SCAN-D4": 6.11, "B2GP-PLYP-D3(BJ)": 6.18, "CCSD(T)": 5.82}, {"member": "e⁻ + MoO2H → Mo(O)H⁻ + O", "note": "CCSD(T) is unsure, since its triples move it by 0.80 eV for this value. The triplet of Mo(O)H⁻ lies too close to its quintet to be sure of its spin.", "ωB97M-V": 5.09, "PBE0-D3(BJ)": 5.03, "r²SCAN-D4": 5.39, "B2GP-PLYP-D3(BJ)": 5.66, "CCSD(T)": 5.38}, {"member": "e⁻ + WO2H → W(O)H⁻ + O", "note": "In the reference determinant of B2GP-PLYP-D3(BJ), W(O)H⁻ is a mixture of spins (⟨S²⟩ is 2.16, against 2.00 for a pure triplet), which makes B2GP-PLYP-D3(BJ) less sure.", "ωB97M-V": 5.74, "PBE0-D3(BJ)": 5.87, "r²SCAN-D4": 6.3, "B2GP-PLYP-D3(BJ)": 6.19, "CCSD(T)": 5.86}, {"member": "e⁻ + ReO2H → Re(O)H⁻ + O", "note": "The singlet of ReO2H lies too close to its triplet to be sure of its spin.", "ωB97M-V": 5.27, "PBE0-D3(BJ)": 5.44, "r²SCAN-D4": 5.79, "B2GP-PLYP-D3(BJ)": 5.72, "CCSD(T)": 5.46}, {"member": "e⁻ + RuO2H → Ru(O)H⁻ + O", "note": "ωB97M-V is 0.47 eV from CCSD(T) for this value, so the main value is unsure. CCSD(T) is unsure, since its triples move it by 0.80 eV for this value. Its own record has more doubts.", "ωB97M-V": 3.5, "PBE0-D3(BJ)": 3.62, "r²SCAN-D4": 4.08, "B2GP-PLYP-D3(BJ)": 4.36, "CCSD(T)": 3.97}, {"member": "e⁻ + IrO2H → Ir(O)H⁻ + O", "note": "ωB97M-V is 0.39 eV from CCSD(T) for this value, so the main value is unsure. CCSD(T) is unsure, since its triples move it by 0.73 eV for this value.", "ωB97M-V": 3.59, "PBE0-D3(BJ)": 3.72, "r²SCAN-D4": 4.15, "B2GP-PLYP-D3(BJ)": 4.21, "CCSD(T)": 3.99}, {"member": "e⁻ + PO2H → P(O)H⁻ + O", "ωB97M-V": 4.73, "PBE0-D3(BJ)": 4.55, "r²SCAN-D4": 4.72, "B2GP-PLYP-D3(BJ)": 4.74, "CCSD(T)": 4.76}, {"member": "e⁻ + AsO2H → As(O)H⁻ + O", "ωB97M-V": 2.14, "PBE0-D3(BJ)": 2.11, "r²SCAN-D4": 2.29, "B2GP-PLYP-D3(BJ)": 2.32, "CCSD(T)": 2.42}, {"member": "e⁻ + HSO2 → S(O)H⁻ + O", "ωB97M-V": 2.51, "PBE0-D3(BJ)": 2.68, "r²SCAN-D4": 2.93, "B2GP-PLYP-D3(BJ)": 2.54, "CCSD(T)": 2.48}], "agreement": {"margin": 0.05, "all methods": {"on_each_member's_sign": {"agree": 9, "disagree": 0}, "on_each_pair's_order": {"agree": 34, "disagree": 1, "too_close_to_tell": 1}}, "PBE0-D3(BJ) against ωB97M-V": {"on_each_member's_sign": {"agree": 9, "disagree": 0}, "on_each_pair's_order": {"agree": 35, "disagree": 0, "too_close_to_tell": 1}, "mean_difference": 0.0522, "mean_absolute_difference_as_percent_of_the_mean_size": 2.6, "mean_absolute_difference_in_changes_between_members_as_percent_of_their_mean_size": 8.6}, "r²SCAN-D4 against ωB97M-V": {"on_each_member's_sign": {"agree": 9, "disagree": 0}, "on_each_pair's_order": {"agree": 35, "disagree": 0, "too_close_to_tell": 1}, "mean_difference": 0.379, "mean_absolute_difference_as_percent_of_the_mean_size": 8.9, "mean_absolute_difference_in_changes_between_members_as_percent_of_their_mean_size": 14.7}, "B2GP-PLYP-D3(BJ) against ωB97M-V": {"on_each_member's_sign": {"agree": 9, "disagree": 0}, "on_each_pair's_order": {"agree": 34, "disagree": 1, "too_close_to_tell": 1}, "mean_difference": 0.397, "mean_absolute_difference_as_percent_of_the_mean_size": 9.3, "mean_absolute_difference_in_changes_between_members_as_percent_of_their_mean_size": 20.5}, "CCSD(T) against ωB97M-V": {"on_each_member's_sign": {"agree": 9, "disagree": 0}, "on_each_pair's_order": {"agree": 34, "disagree": 0, "too_close_to_tell": 2}, "mean_difference": 0.199, "mean_absolute_difference_as_percent_of_the_mean_size": 4.8, "mean_absolute_difference_in_changes_between_members_as_percent_of_their_mean_size": 12.9}}}]}